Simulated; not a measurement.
{"series": "AlH(CH3)2* + RuF5* → AlH(CH3)2F* + RuF4*, on the clean faces of conductors", "what_changes": "the face", "about": "These values are gathered from the members' own records, and the series may have further members that aren't given here. A pair of members is compared in the methods that have both. The methods disagree on it if two put it in opposite orders, each by more than any stated margin, and it's otherwise too close to tell if one is within that margin. Signs are counted likewise. A percentage is null where the mean size is within the margin. Agreement between methods doesn't show that they're right.", "quantities": [{"quantity": "the reaction's energy, in eV", "methods_and_checks": ["Plane-wave PAW DFT. rev-vdW-DF2 made the structures and vibrations, from starts that learned potentials proposed, and r²SCAN+rVV10, optB88-vdW and RPBE are single points on those structures. optB88-vdW is close kin to rev-vdW-DF2, so their agreement shows little, and RPBE has no dispersion, so it binds large fragments too weakly. A star marks what is adsorbed. Each fragment is alone in its cell on a clean face, where a film that grows is crowded and rough. Energies are electronic, with no zero-point energy unless they say so. Against 9 binding energies of H, O and small molecules on Ru, Rh and Ir, derived from measurements, the mean absolute error was 0.33 eV (29% of the mean size) in rev-vdW-DF2, 0.49 (43%) in r²SCAN+rVV10, 0.33 (29%) in optB88-vdW and 0.29 (25%) in RPBE. In rev-vdW-DF2, all of them were too strong. RPBE's error is mostly that of NH₃ and two alkanes, which it binds too weakly or not at all. In rev-vdW-DF2, 7 differences between them of over 0.2 eV (0.61 on average) were 25% off, and 100% had the right sign. So rev-vdW-DF2 missed our pass mark (0.2 eV and 25%, with differences under 50% off and 85% right in sign). Trends between faces are barely tested. No measured case had a halogen, a precursor or a large ligand, or was on Mo or a compound. In all 26 whole reactions that were checked against tabulated enthalpies (of metal halides, carbonyls and RuO₄), all four methods put the way from the gaseous precursor to the film too far uphill, by a mean 1.6 to 1.9 eV a molecule (47% to 57% of the mean size). Their spread doesn't show this error, and how it's shared among the steps is unknown."], "members": [{"member": "RuAl(100)", "rev-vdW-DF2": -2.11, "r²SCAN+rVV10": -2.22, "optB88-vdW": -2.13, "RPBE": -1.91}, {"member": "RuAl(110)", "note": "RuF4* has a moment, but r²SCAN+rVV10 would make the whole slab a magnet. So that method ran without spin, and its energy includes rev-vdW-DF2's change with spin, of -0.00 eV.", "rev-vdW-DF2": -1.01, "r²SCAN+rVV10": -0.99, "optB88-vdW": -1.08, "RPBE": -0.89}]}, {"quantity": "the barrier, as the rise from the reactants to the highest of them, the top and the products, in eV"}]}